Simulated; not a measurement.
{"material": "TaIr₃ on 6H-SiC(000-1)", "family": "contacts to silicon carbide", "design": {"semiconductor": "6H-SiC", "face": "(000-1)", "contact": "TaIr3"}, "name": "TaIr₃ on 6H-SiC(000-1)", "semiconductor": "6H-SiC", "semiconductor_face": "(000-1)", "contact": "TaIr3", "contact_structure": "relaxed from COD 1538001", "contact_space_group": "Pm-3m", "spin": "none, so any magnetic order is left out", "terminating_element": null, "segregated_element": null, "method": "Periodic cells of alternating semiconductor and contact, each with two interfaces and its own orientation of the contact, which takes the strain. The learned potential PET-MAD chose each cell's endings and arrangement. Our DFT code then relaxed all but the semiconductor's middle in r²SCAN (PAW, 480 eV). A barrier joins r²SCAN's Fermi level to the bulk's HSE06 band edges through the electrostatic potential in that middle, with spin–orbit coupling in the valence edge. It is the named face's, and the interface energy is the mean of that face's and the opposite one's. The interface energy is against the bulk semiconductor and the strained contact, whose strain energy is the learned potential's, at the chemical potentials given, which are in the middle of any range that is left free, and against the pure element for any added atoms. That with no reservoir has each cell at the potentials that favour it least, of those that the two crystals allow. A relaxation has settled once its forces are under 0.12 eV/Å and the next step promises under 0.03 eV, or once they are under 0.35 eV/Å and two steps have gained under 0.03 eV.", "check_against_measurements": {"summary": "This method failed its comparison with measurements on such contacts. Against 8 published barriers of cleanly laid or reacted contacts on bare 6H-SiC, it was 0.39 eV off (root mean square), and 0.18 eV too high on average. Seven more, on oxygen-covered 3C-SiC, were 0.71 eV too low. Over all 15, the difference between two contacts was 0.51 eV off, which is worse than the 0.41 eV of predicting none, and had the right sign in only 12 of 23 pairs that differ by 0.2 eV or more. Most compounds, and interface energies, are unchecked. The calculated gaps are 0.11 to 0.14 eV under the measured ones in Hara's thesis (Kyoto University). So these values are this method's, and aren't known to be a real contact's.", "properties": {}}, "notes": ["with one cell, the barrier is that of the arrangement found, and another search could give a different one", "on this polar face the barrier is rough, as the potential's slope in the semiconductor's middle is followed in a straight line to the face", "every interface is clean and at 0 K; the search lets the outer 3 to 4 Å of each crystal mix, which for a reactive metal can take up most or all of the contact, as that may be only 11 Å thick", "the search is short and can miss the lowest arrangement, and the barriers have no image lowering or band bending", "the k-mesh is shifted to leave out the zone's centre, so states at a band's very edge aren't sampled; a negative barrier means that the Fermi level lies in the band, and its size is rough", "VASP supplied the band edges' small steps from the k-mesh to the true extrema, and the spin–orbit shift", "the search could add or remove outer atoms, so the element that meets the contact needn't be the one that usually ends this face"], "electron_barrier_eV": 0.48, "hole_barrier_eV": 2.43, "hse06_band_gap_eV": 2.91, "interface_energy_J_per_m2": 1.57, "interface_energy_with_no_reservoir_J_per_m2": 2.46, "values_are": "means over the cells", "cells_without_a_result": 0, "barrier_standard_error_eV": 0.27, "barrier_standard_error_is": "from the 0.27 eV by which such a contact's cells usually scatter", "chemical_potentials_against_the_elements_eV": {"Si": -0.36, "C": -0.36, "Ta": -1.5, "Ir": -0.5}, "cells": [{"contact_face": "(100)", "contact_strains_percent": [0.4, -3.3], "area_angstrom2": 73.8, "formula": "C72Ir55Si81Ta15", "electron_barrier_eV": 0.48, "hole_barrier_eV": 2.43, "interface_energy_J_per_m2": 1.57, "rough_electron_barrier_at_the_opposite_face_eV": 1.73, "k_mesh": [6, 2, 1], "largest_force_eV_per_angstrom": 0.072, "relaxation_settled": true, "thickest_mixed_layer_angstrom": 0.0, "contact_atoms": 70, "contact_atoms_over_3.6_angstrom_from_the_semiconductors": 43, "structure_from_the_learned_potential": {"lattice_angstrom": [[4.615, 2.664, 0.0], [-9.23, 10.658, 0.0], [-0.022, 0.756, 35.824]], "species": ["Ir", "Ir", "Ir", "Ir", "Ir", "Ta", "Ta", "Ta", "Ta", "Ta", "Ir", "Ir", "Ir", "Ir", "Ir", "Ir", "Ir", "Ir", "Ir", "Ir", "Si", "Si", "Si", "Si", "Si", "Si", "Si", "Si", "Si", "C", "C", "C", "C", "C", "C", "C", "C", "C", "Si", "Si", "Si", "Si", "Si", "Si", "Si", "Si", "Si", "C", "C", "C", "C", "C", "C", "C", "C", "C", "Si", "Si", "Si", "Si", "Si", "Si", "Si", "Si", "Si", "C", "C", "C", "C", "C", "C", "C", "C", "C", "Si", "Si", "Si", "Si", "Si", "Si", "Si", "Si", "Si", "C", "C", "C", "C", "C", "C", "C", "C", "C", "Si", "Si", "Si", "Si", "Si", "Si", "Si", "Si", "Si", "C", "C", "C", "C", "C", "C", "C", "C", "C", "Si", "Si", "Si", "Si", "Si", "Si", "Si", "Si", "Si", "C", "C", "C", "C", "C", "C", "C", "C", "C", "Si", "Si", "Si", "Si", "Si", "Si", "Si", "Si", "Si", "C", "C", "C", "C", "C", "C", "C", "C", "C", "Si", "Si", "Si", "Si", "Si", "Si", "Si", "Si", "Si", "C", "C", "C", "C", "C", "C", "C", "C", "C", "Si", "Si", "Si", "Si", "Si", "Si", "Si", "Si", "Si", "Ir", "Ir", "Ir", "Ir", "Ir", "Ir", "Ir", "Ir", "Ir", "Ir", "Ta", "Ta", "Ta", "Ta", "Ta", "Ir", "Ir", "Ir", "Ir", "Ir", "Ir", "Ir", "Ir", "Ir", "Ir", "Ir", "Ir", "Ir", "Ir", "Ir", "Ta", "Ta", "Ta", "Ta", "Ta", "Ir", "Ir", "Ir", "Ir", "Ir", "Ir", "Ir", "Ir", "Ir", "Ir", "Ir", "Ir", "Ir", "Ir", "Ir"], "cartesian_positions_angstrom": [[-3.502, 5.38, -14.621], [-6.274, 10.179, -14.619], [3.876, 3.253, -14.616], [0.188, 4.311, -14.612], [-2.583, 9.114, -14.611], [1.569, 1.917, -14.602], [-2.127, 2.983, -14.601], [-3.949, 11.521, -14.596], [-1.176, 6.728, -14.589], [-4.912, 7.769, -14.581], [-3.045, 7.232, -12.759], [-4.44, 9.661, -12.755], [-1.676, 4.802, -12.742], [-5.87, 12.057, -12.739], [-0.23, 2.418, -12.721], [2.028, 3.839, -12.711], [-8.132, 10.637, -12.701], [0.584, 6.206, -12.688], [-6.729, 8.293, -12.656], [-0.748, 8.579, -12.654], [-1.566, 9.756, -10.464], [-0.002, 7.094, -10.458], [-7.701, 9.779, -10.454], [1.532, 4.435, -10.431], [-0.006, 1.779, -10.424], [-6.144, 12.437, -10.412], [-1.529, 4.45, -10.406], [-3.067, 7.113, -10.4], [-4.606, 9.775, -10.399], [-4.618, 6.217, -9.784], [-6.159, 8.885, -9.779], [-3.069, 3.548, -9.765], [1.537, 0.902, -9.762], [3.082, 3.55, -9.751], [-4.604, 11.548, -9.752], [-1.532, 6.228, -9.751], [-0.0, 3.562, -9.744], [-3.075, 8.884, -9.736], [-4.62, 6.216, -7.886], [-6.158, 8.881, -7.883], [1.538, 0.892, -7.876], [-3.076, 3.552, -7.877], [-4.61, 11.549, -7.873], [-1.534, 6.223, -7.873], [3.077, 3.555, -7.87], [0.001, 3.555, -7.867], [-3.076, 8.884, -7.866], [-4.618, 7.993, -7.253], [-3.077, 5.332, -7.254], [-6.152, 10.659, -7.253], [-9.228, 10.66, -7.244], [-1.538, 2.667, -7.243], [0.001, 5.332, -7.242], [1.539, 2.666, -7.242], [-1.537, 7.996, -7.242], [-3.075, 10.66, -7.241], [-6.152, 10.658, -5.358], [-4.616, 7.993, -5.357], [-3.075, 10.66, -5.352], [-3.077, 5.33, -5.358], [-1.536, 7.995, -5.353], [-1.538, 2.666, -5.353], [0.001, 5.331, -5.353], [0.001, 0.002, -5.354], [1.54, 2.664, -5.352], [1.54, 0.888, -4.717], [-6.152, 8.883, -4.717], [-4.615, 11.547, -4.717], [-4.614, 6.218, -4.717], [-3.077, 8.881, -4.718], [1.539, 6.219, -4.717], [-1.539, 6.218, -4.718], [3.077, 3.554, -4.716], [0.001, 3.553, -4.716], [1.538, 0.888, -2.831], [-6.153, 8.882, -2.831], [-4.615, 11.546, -2.831], [-4.615, 6.217, -2.831], [-3.077, 8.882, -2.831], [1.538, 6.217, -2.831], [-1.538, 6.217, -2.831], [3.077, 3.553, -2.831], [0.0, 3.553, -2.831], [0.0, 1.776, -2.204], [-7.692, 9.77, -2.204], [-6.153, 12.434, -2.204], [-1.538, 9.77, -2.204], [-4.615, 9.77, -2.204], [0.0, 7.105, -2.204], [-3.077, 7.105, -2.204], [1.538, 4.441, -2.204], [-1.538, 4.441, -2.204], [0.0, 1.776, -0.317], [-7.692, 9.77, -0.317], [-6.153, 12.434, -0.317], [-1.538, 9.77, -0.317], [-4.615, 9.77, -0.317], [0.0, 7.105, -0.317], [-3.077, 7.105, -0.317], [1.538, 4.441, -0.317], [-1.538, 4.441, -0.317], [-6.153, 10.658, 0.307], [-4.615, 7.993, 0.307], [-3.077, 10.658, 0.307], [-3.077, 5.329, 0.307], [-1.538, 7.993, 0.307], [-1.538, 2.664, 0.307], [0.0, 5.329, 0.307], [0.0, 0.0, 0.307], [1.538, 2.664, 0.307], [-6.153, 10.658, 2.2], [-4.615, 7.993, 2.2], [-3.077, 10.658, 2.2], [-3.077, 5.329, 2.2], [-1.538, 7.993, 2.2], [-1.538, 2.664, 2.2], [0.0, 5.329, 2.2], [0.0, 0.0, 2.2], [1.538, 2.664, 2.2], [0.0, 1.776, 2.831], [-7.692, 9.77, 2.831], [-6.153, 12.434, 2.831], [-1.538, 9.77, 2.831], [-4.615, 9.77, 2.831], [0.0, 7.105, 2.831], [-3.077, 7.105, 2.831], [1.538, 4.441, 2.831], [-1.538, 4.441, 2.831], [0.008, 1.778, 4.7], [-7.697, 9.767, 4.714], [-6.139, 12.421, 4.702], [-1.546, 9.773, 4.717], [-4.612, 9.755, 4.719], [-0.009, 7.112, 4.719], [-3.076, 7.094, 4.717], [1.536, 4.457, 4.702], [-1.542, 4.435, 4.714], [1.55, 0.895, 5.333], [-6.166, 8.889, 5.36], [-4.604, 11.517, 5.37], [-4.627, 6.231, 5.362], [-3.068, 8.861, 5.363], [1.522, 6.238, 5.369], [-1.536, 6.2, 5.359], [3.071, 3.547, 5.296], [0.014, 3.556, 5.333], [3.066, 3.545, 7.148], [0.021, 3.556, 7.204], [1.554, 0.9, 7.204], [-4.639, 6.255, 7.246], [-3.054, 8.837, 7.247], [-6.178, 8.908, 7.242], [-1.525, 6.179, 7.242], [-3.106, 3.596, 7.268], [-4.59, 11.494, 7.269], [-4.597, 13.292, 7.722], [-1.552, 2.69, 7.722], [-1.491, 7.924, 7.885], [-4.65, 8.064, 7.886], [-3.112, 5.409, 7.914], [-3.023, 10.582, 7.914], [1.545, 2.665, 7.898], [-6.172, 10.69, 7.919], [0.02, 5.292, 7.92], [-0.179, 0.352, 9.485], [-1.321, 2.329, 9.486], [-4.842, 8.437, 9.741], [-1.262, 7.57, 9.741], [-3.342, 5.846, 9.772], [-2.762, 10.162, 9.773], [-6.258, 10.853, 9.828], [0.121, 5.135, 9.829], [1.553, 2.668, 9.832], [-3.059, 7.996, 11.178], [-5.372, 6.672, 11.181], [3.413, 2.087, 11.305], [1.98, 4.571, 11.309], [-0.308, 3.251, 11.319], [1.123, 0.769, 11.32], [0.614, 6.932, 11.33], [-4.457, 10.384, 11.335], [-6.742, 9.071, 11.345], [-1.668, 5.609, 11.35], [-3.976, 12.246, 13.306], [-2.151, 3.755, 13.307], [1.554, 2.673, 13.313], [-4.92, 8.556, 13.32], [-1.202, 7.448, 13.321], [-3.55, 6.181, 13.278], [-2.576, 9.822, 13.28], [-0.756, 1.341, 13.286], [0.173, 5.065, 13.342], [-6.296, 10.94, 13.342], [-3.061, 8.002, 15.282], [0.624, 6.951, 15.279], [3.4, 2.145, 15.287], [-6.749, 9.055, 15.278], [-0.294, 3.202, 15.285], [-4.438, 10.387, 15.28], [-5.37, 6.669, 15.282], [2.019, 4.535, 15.288], [1.087, 0.807, 15.287], [-1.687, 5.614, 15.279], [-4.902, 8.534, 17.277], [-1.226, 7.472, 17.277], [1.552, 2.674, 17.267], [-3.991, 12.264, 17.275], [-2.139, 3.74, 17.273], [-2.6, 9.867, 17.258], [-3.529, 6.138, 17.259], [-0.757, 1.341, 17.263], [-6.293, 10.926, 17.25], [0.163, 5.078, 17.25], [-3.065, 8.007, 19.231], [0.631, 6.935, 19.211], [3.401, 2.138, 19.221], [-6.756, 9.069, 19.209], [-0.299, 3.212, 19.214], [-4.446, 10.395, 19.227], [-5.371, 6.669, 19.215], [2.012, 4.535, 19.214], [1.092, 0.809, 19.212], [-1.678, 5.605, 19.224]]}, "structure_relaxed_in_r2scan": {"lattice_angstrom": [[4.615, 2.664, 0.0], [-9.23, 10.658, 0.0], [0.003, 0.76, 35.817]], "species": ["Ir", "Ir", "Ir", "Ir", "Ir", "Ta", "Ta", "Ta", "Ta", "Ta", "Ir", "Ir", "Ir", "Ir", "Ir", "Ir", "Ir", "Ir", "Ir", "Ir", "Si", "Si", "Si", "Si", "Si", "Si", "Si", "Si", "Si", "C", "C", "C", "C", "C", "C", "C", "C", "C", "Si", "Si", "Si", "Si", "Si", "Si", "Si", "Si", "Si", "C", "C", "C", "C", "C", "C", "C", "C", "C", "Si", "Si", "Si", "Si", "Si", "Si", "Si", "Si", "Si", "C", "C", "C", "C", "C", "C", "C", "C", "C", "Si", "Si", "Si", "Si", "Si", "Si", "Si", "Si", "Si", "C", "C", "C", "C", "C", "C", "C", "C", "C", "Si", "Si", "Si", "Si", "Si", "Si", "Si", "Si", "Si", "C", "C", "C", "C", "C", "C", "C", "C", "C", "Si", "Si", "Si", "Si", "Si", "Si", "Si", "Si", "Si", "C", "C", "C", "C", "C", "C", "C", "C", "C", "Si", "Si", "Si", "Si", "Si", "Si", "Si", "Si", "Si", "C", "C", "C", "C", "C", "C", "C", "C", "C", "Si", "Si", "Si", "Si", "Si", "Si", "Si", "Si", "Si", "C", "C", "C", "C", "C", "C", "C", "C", "C", "Si", "Si", "Si", "Si", "Si", "Si", "Si", "Si", "Si", "Ir", "Ir", "Ir", "Ir", "Ir", "Ir", "Ir", "Ir", "Ir", "Ir", "Ta", "Ta", "Ta", "Ta", "Ta", "Ir", "Ir", "Ir", "Ir", "Ir", "Ir", "Ir", "Ir", "Ir", "Ir", "Ir", "Ir", "Ir", "Ir", "Ir", "Ta", "Ta", "Ta", "Ta", "Ta", "Ir", "Ir", "Ir", "Ir", "Ir", "Ir", "Ir", "Ir", "Ir", "Ir", "Ir", "Ir", "Ir", "Ir", "Ir"], "cartesian_positions_angstrom": [[-3.529, 5.374, -14.631], [-6.298, 10.173, -14.628], [3.854, 3.242, -14.621], [0.162, 4.305, -14.621], [-2.6, 9.108, -14.617], [1.548, 1.912, -14.592], [-2.146, 2.976, -14.592], [-3.98, 11.509, -14.581], [-1.209, 6.713, -14.58], [-4.926, 7.767, -14.581], [-3.064, 7.229, -12.758], [-4.453, 9.651, -12.756], [-1.721, 4.801, -12.74], [-5.898, 12.028, -12.734], [-0.236, 2.427, -12.721], [2.025, 3.844, -12.713], [-8.169, 10.621, -12.701], [0.545, 6.194, -12.698], [-6.741, 8.296, -12.677], [-0.762, 8.577, -12.678], [-1.569, 9.753, -10.463], [0.012, 7.084, -10.444], [-7.702, 9.795, -10.436], [1.547, 4.418, -10.417], [-0.01, 1.794, -10.411], [-6.125, 12.441, -10.397], [-1.513, 4.459, -10.395], [-3.058, 7.123, -10.395], [-4.592, 9.773, -10.394], [-4.608, 6.218, -9.799], [-6.151, 8.889, -9.795], [-3.048, 3.54, -9.774], [1.543, 0.92, -9.764], [3.097, 3.547, -9.736], [-4.589, 11.544, -9.744], [-1.524, 6.237, -9.744], [0.008, 3.57, -9.731], [-3.068, 8.885, -9.723], [-4.62, 6.214, -7.889], [-6.159, 8.878, -7.886], [1.538, 0.894, -7.873], [-3.073, 3.548, -7.878], [-4.607, 11.546, -7.868], [-1.533, 6.223, -7.869], [3.08, 3.551, -7.861], [0.002, 3.556, -7.86], [-3.072, 8.884, -7.861], [-4.618, 7.991, -7.253], [-3.077, 5.329, -7.254], [-6.152, 10.656, -7.251], [-9.224, 10.657, -7.235], [-1.536, 2.664, -7.234], [0.003, 5.334, -7.235], [1.54, 2.666, -7.231], [-1.534, 7.995, -7.234], [-3.073, 10.659, -7.233], [-6.152, 10.656, -5.356], [-4.617, 7.992, -5.357], [-3.074, 10.659, -5.349], [-3.077, 5.33, -5.357], [-1.535, 7.994, -5.35], [-1.538, 2.666, -5.349], [0.002, 5.331, -5.349], [0.003, 0.0, -5.349], [1.54, 2.664, -5.347], [1.541, 0.887, -4.712], [-6.152, 8.882, -4.713], [-4.615, 11.545, -4.714], [-4.613, 6.218, -4.714], [-3.077, 8.881, -4.716], [1.539, 6.22, -4.713], [-1.539, 6.217, -4.714], [3.078, 3.553, -4.711], [0.001, 3.554, -4.712], [1.538, 0.888, -2.831], [-6.153, 8.882, -2.831], [-4.615, 11.546, -2.831], [-4.615, 6.217, -2.831], [-3.077, 8.882, -2.831], [1.538, 6.217, -2.831], [-1.538, 6.217, -2.831], [3.077, 3.553, -2.831], [0.0, 3.553, -2.831], [0.0, 1.776, -2.204], [-7.692, 9.77, -2.204], [-6.153, 12.434, -2.204], [-1.538, 9.77, -2.204], [-4.615, 9.77, -2.204], [0.0, 7.105, -2.204], [-3.077, 7.105, -2.204], [1.538, 4.441, -2.204], [-1.538, 4.441, -2.204], [0.0, 1.776, -0.317], [-7.692, 9.77, -0.317], [-6.153, 12.434, -0.317], [-1.538, 9.77, -0.317], [-4.615, 9.77, -0.317], [0.0, 7.105, -0.317], [-3.077, 7.105, -0.317], [1.538, 4.441, -0.317], [-1.538, 4.441, -0.317], [-6.153, 10.658, 0.307], [-4.615, 7.993, 0.307], [-3.077, 10.658, 0.307], [-3.077, 5.329, 0.307], [-1.538, 7.993, 0.307], [-1.538, 2.664, 0.307], [0.0, 5.329, 0.307], [0.0, 0.0, 0.307], [1.538, 2.664, 0.307], [-6.153, 10.658, 2.2], [-4.615, 7.993, 2.2], [-3.077, 10.658, 2.2], [-3.077, 5.329, 2.2], [-1.538, 7.993, 2.2], [-1.538, 2.664, 2.2], [0.0, 5.329, 2.2], [0.0, 0.0, 2.2], [1.538, 2.664, 2.2], [0.0, 1.776, 2.831], [-7.692, 9.77, 2.831], [-6.153, 12.434, 2.831], [-1.538, 9.77, 2.831], [-4.615, 9.77, 2.831], [0.0, 7.105, 2.831], [-3.077, 7.105, 2.831], [1.538, 4.441, 2.831], [-1.538, 4.441, 2.831], [0.007, 1.781, 4.707], [-7.696, 9.77, 4.717], [-6.14, 12.426, 4.707], [-1.546, 9.776, 4.718], [-4.612, 9.758, 4.718], [-0.008, 7.114, 4.718], [-3.074, 7.096, 4.718], [1.538, 4.457, 4.707], [-1.54, 4.438, 4.717], [1.552, 0.898, 5.334], [-6.165, 8.892, 5.356], [-4.603, 11.516, 5.363], [-4.628, 6.236, 5.357], [-3.067, 8.86, 5.359], [1.52, 6.243, 5.363], [-1.534, 6.203, 5.356], [3.071, 3.55, 5.307], [0.015, 3.56, 5.334], [3.082, 3.556, 7.17], [0.025, 3.565, 7.209], [1.561, 0.903, 7.209], [-4.639, 6.262, 7.242], [-3.052, 8.836, 7.245], [-6.173, 8.911, 7.24], [-1.519, 6.188, 7.24], [-3.105, 3.608, 7.266], [-4.583, 11.492, 7.265], [-4.578, 13.282, 7.715], [-1.553, 2.717, 7.716], [-1.483, 7.927, 7.886], [-4.651, 8.07, 7.886], [-3.111, 5.426, 7.904], [-3.016, 10.577, 7.905], [1.548, 2.67, 7.905], [-6.166, 10.689, 7.919], [0.022, 5.303, 7.92], [-0.204, 0.365, 9.469], [-1.324, 2.306, 9.47], [-4.84, 8.405, 9.75], [-1.267, 7.608, 9.749], [-3.315, 5.82, 9.763], [-2.788, 10.194, 9.764], [-6.252, 10.842, 9.829], [0.111, 5.151, 9.829], [1.557, 2.675, 9.841], [-3.055, 8.001, 11.148], [-5.366, 6.674, 11.202], [3.405, 2.083, 11.292], [1.972, 4.572, 11.298], [-0.304, 3.255, 11.288], [1.126, 0.771, 11.292], [0.604, 6.944, 11.319], [-4.454, 10.375, 11.335], [-6.733, 9.06, 11.336], [-1.671, 5.622, 11.351], [-3.982, 12.255, 13.316], [-2.145, 3.746, 13.317], [1.55, 2.671, 13.301], [-4.918, 8.555, 13.342], [-1.204, 7.448, 13.342], [-3.549, 6.174, 13.293], [-2.576, 9.829, 13.292], [-0.757, 1.339, 13.292], [0.167, 5.073, 13.334], [-6.294, 10.927, 13.333], [-3.062, 8.0, 15.281], [0.626, 6.945, 15.279], [3.395, 2.143, 15.273], [-6.751, 9.057, 15.279], [-0.293, 3.201, 15.272], [-4.442, 10.392, 15.278], [-5.37, 6.669, 15.282], [2.017, 4.53, 15.272], [1.087, 0.81, 15.272], [-1.683, 5.611, 15.28], [-4.902, 8.529, 17.276], [-1.224, 7.473, 17.276], [1.554, 2.672, 17.266], [-3.993, 12.269, 17.272], [-2.135, 3.73, 17.271], [-2.603, 9.868, 17.248], [-3.526, 6.135, 17.252], [-0.755, 1.34, 17.252], [-6.292, 10.926, 17.241], [0.166, 5.073, 17.239], [-3.065, 8.004, 19.217], [0.631, 6.934, 19.208], [3.401, 2.137, 19.21], [-6.757, 9.066, 19.208], [-0.3, 3.206, 19.21], [-4.447, 10.395, 19.216], [-5.374, 6.669, 19.209], [2.009, 4.534, 19.208], [1.094, 0.807, 19.206], [-1.675, 5.603, 19.213]]}}], "notes_on_the_results": {"notes": ["the search could add or remove atoms at the chemical potentials given, as if from a reservoir, and the interface energy includes what that gained; had the two crystals been their only source, with pure elements left over, the same cells would give 2.46 J/m², or less if those elements reacted in turn"]}, "run_times": ["structure search with the learned potential PET-MAD, 3 runs (74 to 223 atoms): 568 to 1,822 s each on 16 vCPUs (AMD EPYC).", "r²SCAN relaxation in our DFT code (223 atoms): 548 s on 16 vCPUs (AMD EPYC).", "r²SCAN single point in our DFT code (223 atoms): 1,321 s on 16 vCPUs (AMD EPYC)."]}